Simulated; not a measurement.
{"formula": "Pt2VS6", "space_group": "P-1", "property": "phonon spectrum", "method": {"name": "harmonic phonons by finite displacements in r²SCAN+rVV10", "program": "The DFT code for the forces and phonopy 4.13 for the interpolation, with our own scripts for the force constants and sums", "known_error": "In our tests on crystals that r²SCAN makes magnetic metals, the highest optical frequency at Γ, without any longitudinal shift, was typically 4% from the measured one and at worst 19% (12 crystals), but it gave a stable ferromagnet (hcp Co) a large imaginary mode in two programs."}, "notes": ["The force constants are from frozen waves at 8 distinct wavevectors, on a superlattice that is at least 12 Å across. The softest waves were calculated again with more k-points.", "The electrons are smeared by 0.15 eV, which weakens any anomaly that comes from the Fermi surface.", "The sums over the modes are given whether or not the crystal survives to each temperature, and leave out anharmonicity, thermal expansion, the electrons' part and the spins' part.", "The k-points can move a metal's low modes far: in our tests a denser mesh raised one by half in one metal, and made a large imaginary one real in another.", "The spectrum is that of this magnetic state, and weak moments that the real metal lacks could hide an instability.", "An instability that the Fermi surface causes between the calculated wavevectors could be missed, as could a weak one to a uniform strain.", "The Debye temperature is that of a Debye spectrum with the same mean frequency, and can lie far from the usual one, which rests on the sound waves.", "The dispersion's lines are in the reciprocal axes of the conventional cell, and run from Γ up to the wave that doubles the primitive cell. A point with * is interpolated, which is least sure for the lowest branches, and can make a real mode imaginary.", "Wavevectors q are in the reciprocal axes of the conventional cell.", "The values leave out spin–orbit coupling.", "The remaining notes are on the crystal's structure and ground state.", "r²SCAN+rVV10 can choose the wrong magnetic order, or give one to a crystal that really has none."], "caution": "Some of these results are doubtful; see the notes after them.", "structure": {"cell": {"a": 6.012, "b": 6.947, "c": 9.004, "alpha": 99.2, "beta": 95.52, "gamma": 107.79}, "sites": [["Pt", "2i", 0.0014, 0.4131, 0.1765], ["Pt", "2i", 0.0034, 0.0903, 0.8325], ["V", "2i", 0.0227, 0.2635, 0.4747], ["S", "2i", 0.2181, 0.698, 0.0751], ["S", "2i", 0.2261, 0.0307, 0.4123], ["S", "2i", 0.2271, 0.2035, 0.0816], ["S", "2i", 0.2275, 0.3757, 0.7375], ["S", "2i", 0.2429, 0.889, 0.7509], ["S", "2i", 0.2497, 0.5586, 0.4216]], "relaxed_in": "r²SCAN+rVV10", "starting_structure": "a calculated one from the Alexandria database"}, "values": {"has_imaginary_modes": false, "highest_frequency_cm-1": 409, "optical_frequencies_at_gamma_cm-1": [66, 85, 94, 96, 100, 101, 114, 121, 124, 140, 149, 156, 161, 163, 184, 189, 218, 233, 238, 270, 271, 276, 278, 280, 287, 292, 296, 297, 299, 301, 303, 306, 306, 308, 312, 314, 318, 321, 324, 325, 327, 331, 333, 341, 346, 356, 357, 360, 364, 397, 405], "frequencies_at_zone_boundary_cm-1": {"q = (1/2, 0, 0)": [19, 25, 45, 68, 81, 95, 99, 101, 103, 118, 122, 123, 141, 147, 157, 160, 163, 183, 188, 219, 234, 235, 267, 269, 278, 278, 284, 289, 291, 294, 296, 298, 300, 304, 306, 308, 309, 313, 317, 317, 320, 322, 325, 327, 331, 331, 344, 347, 354, 358, 359, 364, 397, 404], "q = (0, 0, 1/2)": [35, 37, 45, 54, 74, 77, 96, 102, 107, 115, 117, 129, 132, 143, 154, 165, 176, 182, 190, 214, 234, 237, 267, 272, 275, 276, 282, 290, 296, 296, 297, 298, 303, 304, 306, 310, 311, 315, 316, 317, 320, 321, 324, 326, 330, 332, 341, 346, 356, 357, 362, 363, 394, 409], "q = (1/2, 0, 1/2)": [43, 49, 54, 58, 73, 78, 97, 100, 107, 116, 118, 128, 131, 143, 155, 164, 177, 182, 191, 214, 231, 239, 269, 269, 273, 277, 286, 287, 293, 295, 295, 297, 302, 306, 306, 311, 313, 314, 318, 318, 319, 320, 322, 327, 329, 331, 344, 345, 356, 357, 360, 361, 394, 408], "q = (0, 1/2, 0)": [49, 50, 67, 74, 86, 91, 108, 111, 111, 112, 125, 132, 141, 144, 156, 158, 168, 169, 214, 215, 221, 229, 272, 274, 276, 280, 285, 289, 294, 294, 298, 303, 303, 304, 309, 310, 311, 316, 316, 317, 319, 321, 326, 326, 329, 330, 343, 346, 358, 359, 361, 363, 399, 400], "q = (1/2, 1/2, 0)": [50, 53, 71, 77, 86, 90, 102, 111, 113, 113, 126, 131, 141, 144, 156, 156, 165, 168, 214, 215, 224, 226, 272, 272, 277, 279, 286, 290, 293, 294, 300, 302, 305, 306, 309, 310, 312, 313, 316, 317, 318, 322, 326, 327, 329, 331, 344, 344, 358, 358, 362, 364, 397, 399], "q = (0, 1/2, 1/2)": [56, 60, 67, 77, 77, 81, 103, 106, 120, 120, 128, 130, 136, 141, 146, 156, 168, 180, 212, 218, 223, 230, 272, 274, 274, 277, 284, 287, 291, 297, 298, 298, 300, 304, 307, 310, 313, 314, 315, 319, 320, 321, 324, 327, 330, 335, 344, 346, 358, 359, 360, 362, 400, 400], "q = (1/2, 1/2, 1/2)": [60, 61, 71, 77, 80, 82, 105, 107, 116, 119, 126, 130, 132, 140, 146, 158, 167, 180, 214, 217, 225, 228, 271, 273, 275, 277, 285, 286, 290, 298, 298, 299, 301, 305, 307, 308, 313, 314, 316, 319, 320, 321, 326, 328, 330, 336, 344, 345, 358, 359, 362, 362, 398, 398]}, "dispersion_cm-1": {"(ζ, 0, 0)": {"ζ = 0": [0, 0, 0, 66, 85, 94, 96, 100, 101, 114, 121, 124, 140, 149, 156, 161, 163, 184, 189, 218, 233, 238, 270, 271, 276, 278, 280, 287, 292, 296, 297, 299, 301, 303, 306, 306, 308, 312, 314, 318, 321, 324, 325, 327, 331, 333, 341, 347, 356, 357, 360, 364, 397, 405], "ζ = 1/4*": [13, 18, 33, 66, 83, 95, 98, 99, 102, 116, 121, 123, 140, 148, 156, 160, 163, 183, 189, 218, 233, 237, 268, 270, 277, 278, 282, 288, 291, 295, 296, 299, 300, 303, 306, 308, 308, 313, 315, 317, 321, 323, 325, 327, 331, 332, 342, 347, 355, 358, 359, 364, 397, 405], "ζ = 1/2": [19, 25, 45, 68, 81, 95, 99, 101, 103, 118, 122, 123, 141, 147, 157, 160, 163, 183, 188, 219, 234, 235, 267, 269, 278, 278, 284, 289, 291, 294, 296, 298, 300, 304, 306, 308, 309, 313, 317, 317, 320, 322, 325, 327, 331, 331, 344, 347, 354, 358, 359, 364, 397, 404]}, "(0, ζ, 0)": {"ζ = 0": [0, 0, 0, 66, 85, 94, 96, 100, 101, 114, 121, 124, 140, 149, 156, 161, 163, 184, 189, 218, 233, 238, 270, 271, 276, 278, 280, 287, 292, 296, 297, 299, 301, 303, 306, 306, 308, 312, 314, 318, 321, 324, 325, 327, 331, 333, 341, 347, 356, 357, 360, 364, 397, 405], "ζ = 1/4*": [18, 33, 59, 76, 81, 94, 99, 102, 109, 116, 122, 130, 148, 150, 155, 159, 165, 177, 184, 216, 232, 234, 271, 274, 276, 279, 285, 289, 290, 293, 297, 300, 303, 306, 307, 309, 311, 312, 316, 317, 320, 321, 324, 328, 329, 332, 342, 347, 357, 358, 360, 363, 396, 405], "ζ = 1/2": [49, 50, 67, 74, 86, 91, 108, 111, 111, 112, 125, 132, 141, 144, 156, 158, 168, 169, 214, 215, 221, 229, 272, 274, 276, 280, 285, 289, 294, 294, 298, 303, 303, 304, 309, 310, 311, 316, 316, 317, 319, 321, 326, 326, 329, 330, 343, 346, 358, 359, 361, 363, 399, 400]}, "(0, 0, ζ)": {"ζ = 0": [0, 0, 0, 66, 85, 94, 96, 100, 101, 114, 121, 124, 140, 149, 156, 161, 163, 184, 189, 218, 233, 238, 270, 271, 276, 278, 280, 287, 292, 296, 297, 299, 301, 303, 306, 306, 308, 312, 314, 318, 321, 324, 325, 327, 331, 333, 341, 347, 356, 357, 360, 364, 397, 405], "ζ = 1/4*": [14, 26, 44, 62, 64, 85, 97, 101, 112, 115, 125, 127, 131, 141, 155, 163, 173, 183, 189, 216, 233, 238, 269, 272, 274, 277, 281, 290, 294, 296, 297, 298, 301, 304, 306, 307, 311, 312, 315, 317, 321, 322, 325, 327, 330, 332, 341, 346, 356, 357, 360, 364, 395, 407], "ζ = 1/2": [35, 37, 45, 54, 74, 77, 96, 102, 107, 115, 117, 129, 132, 143, 154, 165, 176, 182, 190, 214, 234, 237, 267, 272, 275, 276, 282, 290, 296, 296, 297, 298, 303, 304, 306, 310, 311, 315, 316, 317, 320, 321, 324, 326, 330, 332, 341, 346, 356, 357, 362, 363, 394, 409]}}, "density_of_states": {"bin_width_cm-1": 25, "percent_of_modes": [0, 3, 4, 5, 8, 6, 6, 3, 3, 3, 4, 14, 21, 10, 7, 2, 2]}, "mean_frequency_cm-1": 242, "mean_frequency_by_element_cm-1": {"Pt": 148, "V": 207, "S": 280}, "debye_temperature_of_the_mean_frequency_K": 465, "widest_gap_cm-1": 29, "branch_groups": [{"branches": 22, "range_cm-1": [0, 239], "kinetic_energy_percent": {"Pt": 44, "S": 38, "V": 17}}, {"branches": 26, "range_cm-1": [267, 348], "kinetic_energy_percent": {"S": 87}}, {"branches": 4, "range_cm-1": [354, 365], "kinetic_energy_percent": {"S": 93}}, {"branches": 2, "range_cm-1": [394, 409], "kinetic_energy_percent": {"S": 65, "V": 33}}], "zero_point_energy_meV_per_atom": 45.1, "vibrational_free_energy_meV_per_atom": {"50 K": 45, "100 K": 42, "200 K": 29, "298 K": 7, "600 K": -103, "1000 K": -307}, "vibrational_entropy_J_per_K_mol_atoms": {"50 K": 2.4, "100 K": 7.3, "200 K": 17.8, "298 K": 26.1, "600 K": 42.3, "1000 K": 54.8}, "isochoric_heat_capacity_J_per_K_mol_atoms": {"50 K": 4.3, "100 K": 10.8, "200 K": 19.0, "298 K": 21.9, "600 K": 24.1, "1000 K": 24.6}, "isochoric_specific_heat_at_298_K_J_per_g_K": 0.312, "mean_on_site_force_constant_N_per_m": {"Pt": 338, "V": 165, "S": 160}, "rms_displacement_along_one_axis_at_298_K_Å": {"Pt": 0.085, "V": 0.109, "S": 0.098}, "rms_displacement_along_one_axis_at_0_K_Å": {"Pt": 0.03, "V": 0.048, "S": 0.049}, "rms_displacement_by_axis_at_298_K_Å": {"Pt": {"a": 0.105, "b": 0.068, "c": 0.072}, "V": {"a": 0.122, "b": 0.115, "c": 0.084}, "S": {"a": 0.112, "b": 0.09, "c": 0.089}}}, "ground_state": {"method": "r²SCAN+rVV10", "program": "dft", "energy_above_hull_meV_per_atom": 61, "magnetic_order": "ferromagnetic", "kind_of_order_is_decided_in_this_method": false}, "notes_on_the_results": {"notes": ["The zone's boundary is listed only where a wave doubles the cell. The softest mode there has 61% of its kinetic energy on Pt and 30% on S.", "The displacements are rough, since they rest on long waves that slide layers, chains or molecules past one another.", "It's calculated as a metal, without LO–TO splitting, so if the real crystal has a gap, the top of each band of modes may be too low.", "The forces are those of its calculated ferromagnetic order at 0 K.", "The remaining notes are on the crystal's structure and ground state.", "The crystal's relaxation began in space group C2/m with 9 atoms in the primitive cell, and didn't keep that symmetry.", "The magnetic order is undecided, since the lowest states are too close to rank with confidence.", "Calculated moments can open a gap as narrow as this crystal's in one that is really a metal, as r²SCAN's do in TaSe₂, though a real gap may also be wider."]}, "run_times": {"this_property": ["r²SCAN+rVV10 single point, 272 runs (spin-polarised): from 30 s (18 atoms, 144 k-points) to 14 min (36 atoms, 192 k-points) on 16 vCPUs, summing to 16 h.", "phonopy, phonon spectrum and thermal properties from given force constants (18 atoms): 3 s on 4 vCPUs (AMD EPYC).", "phonopy, phonon density of states from given force constants (18 atoms): 3 s on 4 vCPUs (AMD EPYC).", "phonopy, phonon dispersion from given force constants (18 atoms): 2 s on 4 vCPUs (AMD EPYC).", "Together these used 255 vCPU-hours."]}}